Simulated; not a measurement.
{"series": "Capture at the levels of Ga_As–Li_i in zinc-blende GaAs", "what_changes": "the charge", "about": "These values are gathered from the members' own records, and the series may have further members that aren't given here. A pair of members is compared in the methods that have both. The methods disagree on it if two put it in opposite orders, each by more than any stated margin, and it's otherwise too close to tell if one is within that margin. Signs are counted likewise. A percentage is null where the mean size is within the margin. Agreement between methods doesn't show that they're right.", "quantities": [{"quantity": "the level above the valence band, in eV", "methods_and_checks": ["DFT, in supercells of 120 to 224 sites, with the screened hybrid HSE06, r²SCAN with 1/ε∞ of exact exchange (DD-r²SCAN), the middle-range hybrid HISS and plain r²SCAN. Each has its own band edges and its own curves, along the line between the two charges' minima. A small v is a vacancy. HSE06's levels passed their lab check, missing 55 measured ones, mostly in Si, Ge and GaN, by 0.13 eV on average (10% of the gap), while HISS's and r²SCAN's failed it. HSE06's differences within a host missed by 0.14 eV, nearly their own mean size, its only three in oxides were about 0.4 eV too shallow, and no gate oxide or silicon nitride was checked."], "members": [{"member": "(+1/0)", "note": "Its own record has further notes.", "r²SCAN": 0.02}, {"member": "(0/-1)", "HSE06": 0.42, "DD-r²SCAN": 0.42, "HISS": 0.54}]}, {"quantity": "the mean of the two charges' relaxation energies, in eV", "methods_and_checks": ["DFT, in supercells of 120 to 224 sites, with the screened hybrid HSE06, r²SCAN with 1/ε∞ of exact exchange (DD-r²SCAN), the middle-range hybrid HISS and plain r²SCAN. Each has its own band edges and its own curves, along the line between the two charges' minima. A small v is a vacancy. These missed their lab check: 20 in HSE06, mostly in GaN, were too large by 0.17 eV on average (53% of their mean), as an offset and not a factor, though changes within a host were good to 28%."], "members": [{"member": "(+1/0)", "note": "Its own record has further notes."}, {"member": "(0/-1)"}]}, {"quantity": "the classical barrier to capturing an electron, in eV, where the level is in the gap and the curves give one under 2.5", "methods_and_checks": ["DFT, in supercells of 120 to 224 sites, with the screened hybrid HSE06, r²SCAN with 1/ε∞ of exact exchange (DD-r²SCAN), the middle-range hybrid HISS and plain r²SCAN. Each has its own band edges and its own curves, along the line between the two charges' minima. A small v is a vacancy. These missed their lab check: half of 16 in HSE06 were 0.12 to 2.3 eV where the measured activation energy is under 0.09, so a high one doesn't show that the real capture is slow."], "members": [{"member": "(+1/0)", "note": "Its own record has further notes. HSE06's, DD-r²SCAN's and r²SCAN's rest on an extended curve."}, {"member": "(0/-1)"}]}, {"quantity": "the classical barrier to capturing a hole, in eV, where the level is in the gap and the curves give one under 2.5", "methods_and_checks": ["DFT, in supercells of 120 to 224 sites, with the screened hybrid HSE06, r²SCAN with 1/ε∞ of exact exchange (DD-r²SCAN), the middle-range hybrid HISS and plain r²SCAN. Each has its own band edges and its own curves, along the line between the two charges' minima. A small v is a vacancy. These missed their lab check: half of 16 in HSE06 were 0.12 to 2.3 eV where the measured activation energy is under 0.09, so a high one doesn't show that the real capture is slow."], "members": [{"member": "(+1/0)", "note": "Its own record has further notes. HSE06's and HISS's rest on an extended curve.", "HSE06": 0.0, "HISS": 0.0, "r²SCAN": 0.01}, {"member": "(0/-1)", "note": "HSE06's, DD-r²SCAN's, HISS's and r²SCAN's rest on an extended curve.", "r²SCAN": 0.09}]}]}